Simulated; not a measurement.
{"formula": "K2PbCrCl6", "space_group": "P-1", "property": "relaxed structure and formation energy", "method": {"name": "r²SCAN+U+rVV10 (U = 1 eV on Cr)", "program": "dft", "known_error": "On oxides and halides with a U in our tests, it missed measured formation enthalpies by 0.03 eV per atom and volumes by 2% on average. Its competing phases and elements may have used any of our builds. Put on one zero, their energies agreed within 0.13 meV per atom in nine of ten, but about one magnetic run in fifty ended in another state."}, "notes": ["A learned potential took the relaxation's first steps, and DFT finished it. No distortion of lower symmetry was looked for, except any that an order of spins or orbitals brings, so the crystal may be unstable against one.", "The values with spin–orbit coupling rest on a further run, with no atom moved and the spins started along c. All the others leave it out. In our tests on four compounds of Pb, formation energies lay 0.12 eV per atom below measured enthalpies on average without the coupling, and 0.03 below with it.", "The hull is built from a list of measured and predicted phases of these elements, in the same method. Most of those were relaxed by a learned potential and then loosely by DFT, which in a few left the potential's cell as it was.", "The energies of the metals with a U, and of O₂, F₂ and Cl₂, each have a shift that is fitted to measured formation enthalpies.", "A label such as Cl1 counts that element's sites, in the structure's order.", "The formation energy is relative to bcc K, fcc Pb, Cr's fitted energy and Cl₂'s fitted energy.", "Our list of phases has no other structure of this formula, so none was compared.", "Its gap is called direct or indirect in the zone of the magnetic cell, which is twice as large as the crystal's primitive cell and folds its bands.", "In our tests on five chlorides and bromides, the gap in r²SCAN with a U was up to 1.5 eV too narrow.", "r²SCAN+U+rVV10 can choose the wrong magnetic order, or give one to a crystal that really has none.", "With a U, an order of the d orbitals can distort a crystal far more than it really does."], "caution": "Some of these results are doubtful; see the notes after them.", "structure": {"cell": {"a": 6.902, "b": 7.317, "c": 7.406, "alpha": 119.15, "beta": 116.66, "gamma": 90.93}, "sites": [["K", "2i", 0.248, 0.7268, 0.4875], ["Pb", "1a", 0, 0, 0], ["Cr", "1e", 0.5, 0.5, 0], ["Cl", "2i", 0.1807, 0.3363, 0.9769], ["Cl", "2i", 0.2401, 0.3068, 0.5086], ["Cl", "2i", 0.377, 0.8247, 0.0651]], "relaxed_in": "r²SCAN+U+rVV10 (U = 1 eV on Cr)", "before_relaxation": {"source": "a calculated one from the Alexandria database", "space_group": "R-3", "cell": {"a": 7.51, "c": 17.825}, "sites": [["K", "6c", 0, 0, 0.2677], ["Pb", "3a", 0, 0, 0], ["Cr", "3b", 0, 0, 0.5], ["Cl", "18f", 0.0319, 0.4353, 0.2468]]}}, "values": {"formation_energy_eV_per_atom": -1.693, "energy_above_hull_meV_per_atom": 51, "band_gap_eV": 1.32, "gap_is_direct": false, "least_direct_gap_eV": 1.34, "density_g_per_cm3": 3.28, "volume_Å3_per_atom": 27.84, "magnetic_order": "antiferromagnetic", "kind_of_order_is_decided_in_this_method": true, "net_moment_μB_per_formula_unit": 0.0, "formation_energy_with_spin_orbit_eV_per_atom": -1.663, "band_gap_with_spin_orbit_eV": 1.25, "dimensions_of_bonding": 3, "is_polar": false, "nearest_neighbours_Å": {"Cr–Cl": 2.39, "Pb–Cl": 2.83, "K–Cl": 3.14}, "neighbours": {"K": "7 Cl at 3.14 to 3.63 Å [1 more Cl at 3.97 Å]", "Pb": "6 Cl (2 at 2.83, 2 at 2.85 and 2 at 2.87 Å) [PbCl₆ octahedron, angles 84 to 96°]", "Cr": "6 Cl (2 at 2.39, 2 at 2.43 and 2 at 2.74 Å) [CrCl₆ octahedron, uneven bonds]", "Cl1": "1 Cr at 2.39 Å, 1 Pb at 2.85 Å and 2 K at 3.17 and 3.25 Å", "Cl2": "1 Cr at 2.74 Å, 1 Pb at 2.83 Å and 3 K (1 at 3.15, 1 at 3.39 and 1 at 3.53 Å)", "Cl3": "1 Cr at 2.43 Å, 1 Pb at 2.87 Å and 2 K at 3.14 and 3.63 Å"}, "lowest_mixture_of_other_formulas": [{"formula": "KCrCl3", "space_group": "P2_1/c", "share_of_atoms": 0.5, "formation_energy_eV_per_atom": -1.746, "structure_is_from": "our own calculations"}, {"formula": "KPb2Cl5", "space_group": "P2_1/c", "share_of_atoms": 0.32, "formation_energy_eV_per_atom": -1.618, "structure_is_from": "the Materials Project"}, {"formula": "K3PbCl5", "space_group": "Pnma", "share_of_atoms": 0.18, "formation_energy_eV_per_atom": -1.964, "structure_is_by_analogy": true}], "energy_above_that_mixture_meV_per_atom": 51}, "notes_on_the_results": {"notes": ["The crystal's relaxation began in space group R-3 with 10 atoms in the primitive cell, and didn't keep that symmetry.", "Through its 6 Cl, Pb shares corners with 6 Cr. Through its 6 Cl, Cr shares corners with 6 Pb. That count leaves out K.", "Occupations of the d shells' natural orbitals, out of 1 for each spin, with U = 1 eV on Cr: Cr, majority 0.99 × 3, 0.97, 0.27 and minority 0.17, 0.09, 0.05, 0.04 × 2.", "The electrons with a U may settle in several states, and this is the lowest that a search found in this cell. The orbitals with a U have less symmetry than the starting structure, and the atoms were free to follow."]}, "run_times": {"relaxation_and_ground_state": ["The learned potential PET-OMat, first guess at the structure, which DFT may not use (10 atoms): 7 s on 4 vCPUs (AMD EPYC).", "r²SCAN+U+rVV10 single point, 6 runs (10 atoms, 50 k-points, spin-polarised): 10 to 38 s each on 4 vCPUs (Intel Xeon), summing to 2.8 min.", "r²SCAN+U+rVV10 single point, 19 runs (spin-polarised): from 7 s (10 atoms, 36 k-points) to 32 s (20 atoms, 75 k-points) on 16 vCPUs, summing to 6.0 min.", "r²SCAN+U+rVV10 search for the lowest filling of the orbitals, 3 runs (spin-polarised, light settings): from 26 s (10 atoms, 12 k-points) to 1.7 min (10 atoms, 2×2×2 k-mesh) on 4 vCPUs (Intel Xeon), summing to 2.9 min.", "r²SCAN+U+rVV10 relaxation, 3 runs (10 atoms, spin-polarised): from 21 s (80 k-points, 2 steps) to 68 s (4×4×4 k-mesh, 11 steps) on 16 vCPUs (Intel Xeon), summing to 2.2 min.", "r²SCAN+U+rVV10 single point with band energies, 3 runs (20 atoms, spin-polarised): from 13 s (12 k-points, bands at 13 k-points) to 61 s (75 k-points, bands at 89 k-points) on 16 vCPUs (Intel Xeon), summing to 2.1 min.", "r²SCAN+U+rVV10+SOC single point with band energies (20 atoms, 12 k-points, bands at 13 k-points): 81 s on 16 vCPUs (Intel Xeon).", "Together these used 3.5 vCPU-hours."]}}